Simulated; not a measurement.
{"material": "amorphous Sr₀.₉Hf₀.₁O₁.₁ on monolayer WS₂", "family": "amorphous insulators on monolayer channels", "design": {"channel": "WS2", "host": "Sr", "guest": "Hf", "share": 0.1, "nitrogen": 0}, "what": "one cell of amorphous Sr₀.₉Hf₀.₁O₁.₁", "formula": "Hf5Sr43O53", "method": "Quenched from the melt with the learned potential PET-MAD, which also gave the vibrations, and relaxed with its cell in r²SCAN (our DFT code). The gap with vibrations is from one snapshot, so its difference from the gap at rest is noisy. A gap is at Γ. It passes over one filled level for every 20 anions, and up to as many empty ones that are spread over fewer than ten atoms. Our DFT code is version 0.2.0, and VASP is version 6.6.1, in our patched build r10. PET-MAD gives forces in two ways, as the gradient of its energy and by a quicker direct prediction, which needn't agree with it. This cell was quenched with the gradient, and the glasses in the method's own check against measurements with the direct forces. The optical permittivity is from r²SCAN in VASP.", "check_against_measurements": {"summary": "This method failed its check, against 20 barriers for holes by photoemission on MoS₂ and WS₂ of one or more layers. A change of insulator was 1.31 eV off (root mean square), where 0.5 was allowed and predicting no change gives 1.28. The values were 1.0 eV off, and the worst, one each of TiO₂ and ZnO, 2.5 eV. Three changes of channel on silica were 0.95 eV off, against 0.57. Six conduction edges by internal photoemission were from 0.4 eV too low to 1.4 eV too high. These figures are from before hydrogen was tethered to the anions in the melt. The channel's gap, which the barrier for electrons subtracts, is unchecked, as are the density, the permittivity and the bonds.", "properties": {}}, "caveats": ["By our own rule, a cell is partly crystallised if its cations' strongest Bragg peak is over half a perfect crystal's. Glassy ones have 0.15 to 0.4 of it, and some lie between.", "The hybrid's gaps of these glasses can miss those of real films by about 2 eV either way. Silica's is 9.9 eV against a measured 8.9 (Afanas'ev and Stesmans, 2000)."], "quench_ps": 13.8, "partly_crystallised": false, "density_g_cm3": 4.704, "optical_permittivity_zz": 3.322, "gap_ev": {"r2scan": 2.441, "hse06": 3.349, "dielectric_dependent_pbe0": 4.486, "dielectric_dependent_pbe0_with_vibrations": 4.389}, "cations": {"Hf": {"anions_around": 5.0, "median_bond_angstrom": 2.055}, "Sr": {"anions_around": 5.302, "median_bond_angstrom": 2.515}}, "largest_force_left_ev_angstrom": 0.067, "structure_from_learned_potential": {"lattice_angstrom": [[12.454, 0.0, 0.0], [0.0, 12.454, 0.0], [0.0, 0.0, 12.454]], "sites_fractional": [["O", 0.0952, 0.3568, 0.2377], ["O", 0.9353, 0.3686, 0.6942], ["O", 0.1174, 0.4387, 0.9107], ["O", 0.5354, 0.7722, 0.0977], ["Sr", 0.3634, 0.2338, 0.6954], ["O", 0.2205, 0.2202, 0.0523], ["O", 0.4901, 0.6943, 0.568], ["O", 0.4399, 0.2371, 0.8886], ["O", 0.6782, 0.7381, 0.8683], ["Hf", 0.5509, 0.6586, 0.4196], ["Sr", 0.4979, 0.4553, 0.2124], ["O", 0.89, 0.5671, 0.2779], ["O", 0.8259, 0.8355, 0.567], ["Sr", 0.5381, 0.1549, 0.0758], ["Sr", 0.1714, 0.7933, 0.3593], ["O", 0.3431, 0.6371, 0.9787], ["Sr", 0.6647, 0.7435, 0.6587], ["O", 0.5908, 0.8027, 0.3697], ["Sr", 0.6894, 0.7341, 0.2038], ["Sr", 0.917, 0.4535, 0.868], ["Sr", 0.5801, 0.3612, 0.843], ["Sr", 0.8457, 0.7058, 0.4273], ["Sr", 0.951, 0.7153, 0.1663], ["Sr", 0.308, 0.634, 0.1791], ["O", 0.0959, 0.2311, 0.5243], ["Sr", 0.4199, 0.5041, 0.5918], ["Sr", 0.0579, 0.5253, 0.3579], ["Sr", 0.8137, 0.9599, 0.723], ["O", 0.3145, 0.4374, 0.7364], ["O", 0.5657, 0.2823, 0.2407], ["Sr", 0.1249, 0.3641, 0.6731], ["O", 0.9327, 0.3333, 0.0454], ["O", 0.9511, 0.1006, 0.8311], ["Sr", 0.6409, 0.8959, 0.9825], ["Hf", 0.2315, 0.2948, 0.1907], ["O", 0.846, 0.8303, 0.289], ["Hf", 0.6012, 0.2935, 0.5639], ["Sr", 0.8386, 0.9823, 0.1808], ["Sr", 0.2002, 0.0737, 0.4433], ["Sr", 0.7458, 0.381, 0.0875], ["O", 0.6244, 0.5789, 0.2879], ["Sr", 0.773, 0.4929, 0.6445], ["O", 0.4128, 0.599, 0.3571], ["O", 0.0355, 0.685, 0.4619], ["Sr", 0.899, 0.235, 0.4699], ["Sr", 0.5441, 0.0516, 0.7844], ["Sr", 0.5345, 0.6305, 0.9664], ["Sr", 0.9472, 0.9523, 0.4524], ["O", 0.4452, 0.3079, 0.5224], ["O", 0.8024, 0.3059, 0.2867], ["O", 0.1849, 0.7245, 0.7184], ["O", 0.9049, 0.6094, 0.9997], ["O", 0.8528, 0.6173, 0.7677], ["O", 0.7595, 0.3289, 0.8863], ["O", 0.5842, 0.0544, 0.2543], ["O", 0.8228, 0.0879, 0.3421], ["O", 0.3587, 0.0194, 0.7202], ["O", 0.6048, 0.2107, 0.695], ["O", 0.9882, 0.0721, 0.0901], ["O", 0.1004, 0.9448, 0.5845], ["Sr", 0.4598, 0.9024, 0.2633], ["Hf", 0.8376, 0.7177, 0.8963], ["Sr", 0.0075, 0.7427, 0.6486], ["O", 0.2858, 0.8391, 0.1938], ["Sr", 0.7513, 0.4667, 0.3656], ["O", 0.1236, 0.6341, 0.219], ["Sr", 0.0469, 0.4859, 0.088], ["Sr", 0.8229, 0.1594, 0.9632], ["Sr", 0.4476, 0.1665, 0.3738], ["O", 0.5729, 0.4556, 0.0255], ["Sr", 0.1753, 0.0117, 0.159], ["Sr", 0.4283, 0.8891, 0.5801], ["O", 0.691, 0.6067, 0.5022], ["O", 0.4657, 0.9979, 0.9858], ["O", 0.3173, 0.4199, 0.1493], ["O", 0.5867, 0.4334, 0.659], ["O", 0.629, 0.1751, 0.4471], ["O", 0.8288, 0.8288, 0.0364], ["O", 0.8695, 0.0907, 0.5886], ["Sr", 0.9983, 0.9466, 0.9445], ["Sr", 0.0551, 0.1106, 0.6701], ["O", 0.3796, 0.9867, 0.4259], ["O", 0.191, 0.9426, 0.9501], ["Sr", 0.3121, 0.3795, 0.9393], ["O", 0.7107, 0.0372, 0.8745], ["Sr", 0.9535, 0.2264, 0.2024], ["O", 0.9259, 0.8246, 0.8175], ["Sr", 0.204, 0.9036, 0.7458], ["Sr", 0.685, 0.9771, 0.4671], ["Sr", 0.0677, 0.2343, 0.933], ["Hf", 0.6917, 0.1823, 0.2884], ["O", 0.2747, 0.1735, 0.2808], ["O", 0.1898, 0.2143, 0.7823], ["O", 0.6073, 0.9279, 0.6416], ["O", 0.0952, 0.9646, 0.3243], ["Sr", 0.8087, 0.2247, 0.722], ["Sr", 0.3069, 0.0942, 0.9079], ["O", 0.7515, 0.3458, 0.5285], ["Sr", 0.3501, 0.8369, 0.0117], ["Sr", 0.2271, 0.5911, 0.8335], ["O", 0.7327, 0.1632, 0.1268]]}, "structure_after_r2scan": {"lattice_angstrom": [[12.732, -0.174, -0.074], [-0.174, 12.348, -0.476], [-0.074, -0.476, 12.388]], "sites_fractional": [["O", 0.1216, 0.3825, 0.2283], ["O", 0.9533, 0.3027, 0.7214], ["O", 0.1193, 0.4444, 0.9014], ["O", 0.5371, 0.7957, 0.0925], ["Sr", 0.3681, 0.224, 0.6935], ["O", 0.2208, 0.2285, 0.0433], ["O", 0.4768, 0.6933, 0.5581], ["O", 0.4413, 0.2438, 0.889], ["O", 0.6929, 0.7411, 0.8604], ["Hf", 0.547, 0.6599, 0.4116], ["Sr", 0.5197, 0.4661, 0.1901], ["O", 0.8904, 0.5345, 0.2665], ["O", 0.8183, 0.8078, 0.5806], ["Sr", 0.5425, 0.1655, 0.07], ["Sr", 0.165, 0.8064, 0.3482], ["O", 0.3465, 0.6437, 0.9715], ["Sr", 0.6474, 0.7487, 0.6553], ["O", 0.5801, 0.8112, 0.3773], ["Sr", 0.6799, 0.7548, 0.2066], ["Sr", 0.922, 0.4391, 0.8608], ["Sr", 0.586, 0.3656, 0.8562], ["Sr", 0.8248, 0.6816, 0.4197], ["Sr", 0.9432, 0.706, 0.1747], ["Sr", 0.3086, 0.637, 0.1691], ["O", 0.0809, 0.2265, 0.5172], ["Sr", 0.4242, 0.5004, 0.5992], ["Sr", 0.0573, 0.5349, 0.3548], ["Sr", 0.8155, 0.9445, 0.7418], ["O", 0.3097, 0.4378, 0.7322], ["O", 0.6249, 0.3076, 0.2204], ["Sr", 0.1298, 0.3543, 0.6787], ["O", 0.9405, 0.3382, 0.0473], ["O", 0.9471, 0.0821, 0.8425], ["Sr", 0.6575, 0.9241, 0.0014], ["Hf", 0.2468, 0.3062, 0.1827], ["O", 0.8417, 0.8141, 0.2972], ["Hf", 0.6002, 0.2932, 0.5697], ["Sr", 0.8846, 0.977, 0.2057], ["Sr", 0.1817, 0.0779, 0.4392], ["Sr", 0.7748, 0.4451, 0.0815], ["O", 0.6454, 0.5925, 0.2868], ["Sr", 0.7481, 0.5113, 0.6504], ["O", 0.4245, 0.5986, 0.3256], ["O", 0.0164, 0.7013, 0.4519], ["Sr", 0.8836, 0.2198, 0.4854], ["Sr", 0.5405, 0.0501, 0.7899], ["Sr", 0.5367, 0.6519, 0.9525], ["Sr", 0.9404, 0.9176, 0.4649], ["O", 0.4476, 0.3089, 0.5286], ["O", 0.8219, 0.2712, 0.3078], ["O", 0.1716, 0.7244, 0.7132], ["O", 0.888, 0.5964, 0.0062], ["O", 0.8757, 0.6006, 0.7721], ["O", 0.7602, 0.3291, 0.9015], ["O", 0.5452, 0.0836, 0.2414], ["O", 0.7946, 0.0607, 0.3534], ["O", 0.358, 0.0157, 0.7172], ["O", 0.5981, 0.2062, 0.6918], ["O", 0.0007, 0.0911, 0.0957], ["O", 0.1013, 0.9567, 0.5715], ["Sr", 0.4562, 0.9095, 0.2638], ["Hf", 0.8421, 0.7118, 0.9009], ["Sr", 0.9924, 0.7214, 0.6543], ["O", 0.2865, 0.8459, 0.1901], ["Sr", 0.7362, 0.4336, 0.3552], ["O", 0.1228, 0.6434, 0.2179], ["Sr", 0.0565, 0.4921, 0.081], ["Sr", 0.829, 0.1638, 0.9902], ["Sr", 0.4362, 0.1684, 0.3757], ["O", 0.5969, 0.4949, 0.0186], ["Sr", 0.1789, 0.0207, 0.1569], ["Sr", 0.4231, 0.8918, 0.5684], ["O", 0.6678, 0.5952, 0.504], ["O", 0.472, 0.0037, 0.9729], ["O", 0.3413, 0.4198, 0.134], ["O", 0.5816, 0.4361, 0.6778], ["O", 0.6235, 0.1803, 0.4413], ["O", 0.8471, 0.8269, 0.0407], ["O", 0.8508, 0.0662, 0.5959], ["Sr", 0.0059, 0.9444, 0.9535], ["Sr", 0.0338, 0.1168, 0.6732], ["O", 0.3623, 0.9953, 0.4244], ["O", 0.1963, 0.9489, 0.9521], ["Sr", 0.3068, 0.3821, 0.9274], ["O", 0.7105, 0.0529, 0.8729], ["Sr", 0.9758, 0.2547, 0.2099], ["O", 0.93, 0.8152, 0.824], ["Sr", 0.1951, 0.9099, 0.7329], ["Sr", 0.6873, 0.9872, 0.4909], ["Sr", 0.0664, 0.2304, 0.9275], ["Hf", 0.6941, 0.1612, 0.2807], ["O", 0.2715, 0.1833, 0.2716], ["O", 0.1955, 0.2085, 0.7796], ["O", 0.597, 0.9252, 0.6463], ["O", 0.0692, 0.9606, 0.3061], ["Sr", 0.7907, 0.2014, 0.7441], ["Sr", 0.3098, 0.0972, 0.9055], ["O", 0.749, 0.351, 0.5432], ["Sr", 0.3543, 0.847, 0.0071], ["Sr", 0.2238, 0.5979, 0.8271], ["O", 0.7307, 0.0892, 0.1307]]}, "run_times": ["r²SCAN and HSE06 on the channel in our DFT code, 2 runs (3 to 12 atoms): 22 to 28 s each on 16 vCPUs (AMD EPYC, Intel Xeon).", "melt and quench of the film with PET-MAD, 16 runs (121 atoms): 1,746 to 2,391 s each on 4 vCPUs (AMD EPYC).", "relaxation of the sheet on the film with PET-MAD and D3, 16 runs (157 atoms): 181 to 822 s each on 4 vCPUs (AMD EPYC, Intel Xeon).", "r²SCAN+rVV10 relaxation of the stack in our DFT code, 16 runs (157 atoms): 100 to 412 s each on 16 vCPUs (AMD EPYC, Intel Xeon).", "melt, quench and vibrations of the glass with PET-MAD, on its energy's gradient, 6 runs (101 atoms): 2,494 to 2,676 s each on 4 vCPUs (AMD EPYC).", "r²SCAN relaxation of the glass in our DFT code, 6 runs (101 atoms): 129 to 634 s each on 16 vCPUs (AMD EPYC, Intel Xeon).", "levels of the glass in our DFT code, once with HSE06 and twice with dielectric-dependent PBE0, 6 runs (101 atoms): 382 to 730 s each on 16 vCPUs (AMD EPYC, Intel Xeon)."]}